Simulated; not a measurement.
{"material": "amorphous Ge₁₉Te₇₄S₇", "nominal_atomic_percent": {"Ge": 19.0, "S": 7.0, "Te": 74.0}, "how_its_cells_were_made": "A learned potential (a NEP) cooled 6 melts of about 100 atoms (starting temperature 1200 K) at 0.7 K/ps, under 0.3 GPa, and another, PET-MAD, annealed them. VASP, in r²SCAN+rVV10 without spin, then relaxed each glass's atoms and volume at 0 K. The melts were cooled under a load, which was chosen to bring six trial glasses near their measured densities. So fast a quench leaves more disorder than a real glass has, and the composition may really crystallise or unmix.", "cell": "Number 1 of 6. One cell's values scatter about the glass's.", "atoms_in_the_cell": {"Ge": 19, "S": 7, "Te": 74}, "structure": {"method": "A learned potential's quench, last relaxed in r²SCAN+rVV10 by our DFT code.", "cubic_cell_side_angstrom": 15.188, "positions_angstrom": {"Ge": [[12.78, 12.39, 3.18], [6.37, 13.34, 13.24], [13.33, 3.07, 2.55], [12.31, 6.59, 5.97], [8.32, 11.01, 13.95], [3.65, 2.23, 8.82], [9.24, 14.4, 5.45], [14.48, 9.19, 9.48], [1.47, 13.08, 0.93], [11.81, 1.56, 10.59], [0.65, 11.46, 12.25], [4.92, 0.1, 6.44], [2.94, 14.44, 3.8], [3.52, 15.02, 11.73], [0.96, 8.2, 5.9], [10.23, 10.68, 5.51], [0.26, 4.96, 4.01], [13.26, 0.12, 4.96], [0.27, 2.07, 10.16]], "S": [[4.01, 1.08, 4.6], [9.44, 12.43, 4.36], [1.59, 3.13, 8.69], [0.17, 3.91, 2.01], [2.02, 15.11, 1.84], [3.35, 0.14, 8.06], [12.88, 13.15, 5.33]], "Te": [[0.03, 13.47, 13.92], [13.77, 0.35, 2.32], [1.25, 13.65, 5.62], [2.19, 11.96, 10.16], [3.51, 3.82, 14.77], [3.19, 6.13, 13.28], [9.61, 4.51, 3.53], [14.51, 9.91, 7.0], [5.47, 12.78, 6.04], [7.02, 1.35, 7.43], [11.99, 9.92, 3.69], [7.78, 10.51, 2.61], [10.84, 7.07, 3.75], [2.96, 9.83, 5.62], [8.69, 11.23, 11.3], [4.49, 14.95, 14.29], [6.32, 4.76, 2.8], [5.79, 13.86, 10.6], [11.26, 8.22, 12.25], [12.21, 0.81, 13.07], [3.58, 4.66, 2.21], [3.65, 11.75, 0.27], [5.73, 6.68, 12.24], [12.69, 7.28, 9.73], [1.4, 2.43, 12.53], [0.25, 0.97, 6.05], [0.14, 11.66, 2.69], [5.01, 3.66, 7.14], [1.44, 8.09, 10.52], [0.76, 8.95, 13.09], [4.7, 12.58, 3.34], [1.29, 6.08, 7.38], [8.3, 15.14, 13.79], [4.82, 7.75, 7.96], [14.27, 3.07, 13.91], [10.46, 13.88, 12.56], [6.08, 9.67, 14.18], [13.72, 11.39, 10.68], [5.59, 5.56, 9.58], [7.08, 8.24, 1.12], [9.86, 4.86, 11.07], [15.05, 7.52, 3.63], [10.23, 9.29, 14.86], [8.82, 8.5, 11.06], [14.94, 14.69, 9.89], [9.28, 1.59, 2.33], [2.43, 4.51, 5.38], [6.74, 4.44, 14.02], [14.19, 5.79, 13.23], [7.45, 15.11, 3.66], [11.48, 3.63, 0.89], [10.97, 1.3, 5.31], [10.82, 11.07, 7.99], [12.36, 14.8, 8.93], [8.18, 4.83, 5.89], [4.34, 8.65, 3.55], [14.07, 9.36, 0.75], [12.96, 6.77, 0.35], [13.29, 3.85, 5.08], [2.81, 9.25, 1.36], [8.15, 12.78, 0.77], [6.84, 9.59, 7.82], [4.8, 11.25, 10.62], [11.37, 14.24, 1.75], [6.72, 2.48, 1.19], [10.49, 5.05, 7.44], [9.39, 5.13, 13.81], [4.71, 2.24, 11.18], [9.31, 2.28, 10.32], [8.48, 8.62, 5.63], [12.32, 11.16, 14.63], [13.36, 3.54, 9.93], [8.56, 14.15, 7.92], [10.62, 8.11, 7.81]]}}, "density": {"method": "The volume that VASP's r²SCAN+rVV10 gave after the learned potential's quench.", "known_error": "It was about 4% under the measured density in 32 chalcogenide glasses and films.", "g_per_cm3": 5.24}, "thermal_conductivity": {"method": "Calculated by the harmonic theory of Allen and Feldman, in r²SCAN+rVV10 without spin, by our plane-wave PAW DFT code. That relaxed the cell's atoms again at its volume, to 0.003 eV/Å, and found its force constants by perturbation theory, at 300 eV and Γ. They were interpolated to 4×4×4 wavevectors. The long-ranged forces of the Born charges are left out in this cell, and the levels there are smeared by 0.05 eV. A mode's diffusivity sums its couplings to the others by the heat flux, and we gave that sum's delta function a Gaussian's standard deviation of 0.28 meV, which is four spacings of the lower half of the modes. The modes have Bose–Einstein statistics, and the structure is frozen at every temperature. Anharmonicity, the long free paths of sound waves, any electrons' heat and a film's interfaces are left out.", "known_error": "It usually reads low, and it failed its check on changes. For about 35 chalcogenide glasses and films at room temperature, it gave a median of about 0.75 of the measured value, and 0.6 to 1.15 for eight in ten. Most bulk selenides read about 0.7, as did Ge₂Sb₂Te₅, the best-measured film, while one laboratory's films and two Te-rich glasses mostly read high. It followed the changes among bulk Ge–Ga–Se glasses, but among like tellurides it did worse than assuming none. Other temperatures are unchecked, and many such glasses soften or crystallise below 600 K.", "cautions": ["Some of these results are doubtful; see the notes after them."], "at_300_k_w_per_m_k": 0.123, "along_x_y_and_z_at_300_k_w_per_m_k": [0.127, 0.127, 0.114], "by_temperature_w_per_m_k": {"100 K": 0.116, "150 K": 0.12, "200 K": 0.121, "250 K": 0.122, "300 K": 0.123, "400 K": 0.123, "500 K": 0.123, "600 K": 0.123}, "notes_on_the_results": {"cautions": ["In this cell, some interpolated modes away from Γ are imaginary, and are left out.", "Its response to a field was very uneven, or off by over 10% by the program's estimate, so it was run again without the field."]}}, "run_times": ["r²SCAN+rVV10 relaxation, perturbation theory with a field and Allen–Feldman sums in our DFT code (100 atoms): 3,482 s on 16 vCPUs (AMD EPYC).", "r²SCAN+rVV10 relaxation, perturbation theory and Allen–Feldman sums in our DFT code (100 atoms): 2,987 s on 16 vCPUs (AMD EPYC)."]}